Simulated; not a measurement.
{"material": "amorphous SiO₂/largely crystalline HfO₂ with an oxide layer of 75% Nb and 25% Zr", "family": "dipole layers between amorphous silica and largely crystalline hafnia", "design": {"dopant": "Nb", "codopant": "Zr", "share": 25}, "added_cations_1e14_per_cm2": {"Nb": 5.44, "Zr": 1.81}, "method": "Learned potentials made this structure. NEP89 quenched the two films, and PET-MAD relaxed them, and then, with every mass set to 25 u, melted the middle of the stack at 5000 K, held it at 3200 K for 4.5 ps, cooled it to 1400 K in 9 ps and then to 100 K, and relaxed it. r²SCAN at 500 eV (PAW, Γ point, dipole correction) then relaxed it for up to 12 steps, towards 0.12 eV/Å. Atoms tagged 0 stayed where the potentials put them, and those tagged 2 moved as one body. The undoped stacks' and crystalline oxides' values were calculated beforehand in the DFT code, with the same PAW files. A threshold shift is the vacuum step of a blank, which is the same stack with a layer of HfO₂, less this stack's.", "check_against_measurements": "This method missed its check: for six elements, differences between mean shifts were 0.32 V off, where 0.25 was allowed and predicting no change gives 0.44. That supports a large change's direction, and not its size. The other quantities are unchecked. No measured shift was compared for Nb. No measured shift was compared for Zr.", "limits": "There is no silicon channel, gate metal or fixed charge, and the layer was put at the interface by hand. The potentials have no explicit long-range electrostatics. PET-MAD's energies favour large dipoles more than r²SCAN's do, so it probably exaggerates differences between layers. The slab's free faces can set its gap. The melt's height is fixed by an assumed volume for each oxide, which the added thickness mostly repeats.", "note": "This is one small glass. Its step scatters from glass to glass by 0.6 to 1.2 V, depending on the layer, so only the mean of many is a prediction. A state's shares are as the DFT code divides it among the atoms, and another division would give other shares.", "zero_of_the_shifts": "The blank only adds HfO₂ to HfO₂, which should shift nothing, yet its vacuum step lies 0.26 ± 0.05 V from that of the stack with no layer, for an unknown cause. So the zero of these shifts is unsure by about that much, and those from the blank were mostly more negative than the measured ones. This layer's mean shift is negative from the blank and positive from the stack with no layer, so the calculation doesn't show which way it moves a threshold.", "threshold_shift_of_all_cells_V": {"mean": -0.156, "standard_error": 0.06, "cells": 126, "mean_from_the_stack_with_no_layer": 0.112}, "r2SCAN": {"vacuum_step_hafnia_less_silica_eV": -1.922, "slab_gap_eV": 3.126, "highest_filled_state_shares": {"O": 0.96, "Si": 0.02, "Hf": 0.02, "Nb": 0.0, "Zr": 0.0}, "lowest_empty_state_shares": {"O": 0.32, "Si": 0.0, "Hf": 0.07, "Nb": 0.6, "Zr": 0.0}, "threshold_shift_V": 0.061, "largest_force_left_eV_per_angstrom": 0.382, "dopants": {"Nb": {"effective_coordination_number": 4.64, "oxygen_bond_angstrom": 1.916, "share_of_its_oxygens_on_Si": 0.32, "share_of_its_oxygens_on_Hf": 0.48}, "Zr": {"effective_coordination_number": 5.2, "oxygen_bond_angstrom": 2.063, "share_of_its_oxygens_on_Si": 0.4, "share_of_its_oxygens_on_Hf": 0.5}}, "Si_O_Si_bridges": 41, "oxygens_on_one_Si": 14, "O_O_bonds": 0}, "structure_from_the_learned_potentials": {"cell_angstrom": [10.5, 10.5, 30.0], "elements": "O O O O Si O Si O O O O O Si O O Si Si Si O Si Si O O O Si O Si O O Si O O O Si O O O O O Si Si O O Si O O O O O Si Si O O O O O O Si Si O Si O O O Si Si O O Si O O Si O Hf Hf O O O O O O O O O O O O Hf O O Hf Hf O O O Hf Hf O O Hf O Hf Hf O Hf Hf Hf Hf O O Hf O Hf O O O O O O O O O O Hf O O O O Hf Hf Hf Hf O O O O Hf O Hf O O Hf O O O Nb O O O O O O O Nb Nb Nb O O Nb O Nb Zr O O O O O Zr O O O", "tags": "010011110010000101000110111100010010000011101100100010111111000110101101212112222211122112221222111211121121112222121111211121222112122222212111111111111111111111111111111", "positions_angstrom": [[7.958, 3.794, 7.858], [6.28, 8.614, 10.199], [5.118, 6.359, 5.558], [9.864, 5.05, 6.307], [3.13, 9.113, 9.85], [1.063, 3.304, 10.256], [4.551, 3.71, 10.464], [8.007, 9.259, 12.022], [9.252, 0.925, 8.009], [0.346, 1.408, 5.876], [6.186, 0.717, 12.228], [6.62, 9.999, 7.872], [1.799, 3.466, 8.82], [5.679, 4.941, 7.647], [5.818, 0.955, 5.699], [8.667, 9.947, 17.259], [1.825, 1.175, 6.554], [7.212, 7.997, 11.353], [1.164, 7.209, 6.765], [4.845, 2.131, 6.25], [5.746, 4.946, 6.014], [6.086, 3.584, 9.903], [0.848, 0.996, 14.014], [1.703, 10.051, 6.559], [1.204, 4.455, 11.421], [6.365, 7.382, 12.565], [9.569, 4.886, 13.272], [0.009, 6.074, 13.895], [5.318, 7.782, 7.888], [0.31, 5.913, 7.339], [3.46, 8.271, 6.213], [3.834, 0.641, 13.399], [8.858, 8.914, 9.038], [5.643, 9.071, 8.821], [3.722, 7.696, 10.391], [2.117, 8.838, 8.638], [7.311, 4.863, 5.549], [4.976, 3.59, 5.498], [1.847, 2.175, 7.842], [2.095, 8.552, 7.04], [9.446, 7.523, 9.622], [0.25, 9.04, 12.766], [7.99, 0.726, 10.336], [9.296, 1.217, 6.38], [2.591, 6.074, 15.364], [3.393, 3.601, 9.323], [4.357, 10.012, 9.139], [9.771, 6.56, 8.364], [10.153, 4.714, 11.774], [6.4, 3.652, 8.331], [5.002, 7.804, 6.288], [8.697, 2.614, 5.804], [0.271, 7.894, 10.469], [8.28, 0.032, 5.83], [10.406, 10.494, 10.369], [8.667, 1.036, 13.066], [4.502, 5.218, 11.058], [9.109, 0.018, 9.366], [7.724, 0.353, 11.907], [1.941, 5.75, 10.742], [6.719, 10.214, 6.235], [3.318, 1.574, 5.976], [5.481, 2.404, 7.76], [2.126, 4.172, 12.751], [0.627, 9.301, 11.221], [8.514, 4.124, 6.361], [2.229, 9.687, 11.071], [6.064, 8.851, 5.61], [5.008, 1.642, 12.838], [8.281, 6.982, 10.636], [1.253, 4.799, 8.071], [3.369, 6.365, 11.228], [6.207, 2.481, 22.679], [8.612, 6.044, 20.277], [7.672, 2.479, 24.071], [2.183, 2.257, 18.565], [10.028, 4.371, 20.863], [0.954, 5.982, 22.682], [0.954, 9.486, 22.678], [0.956, 2.484, 22.688], [8.93, 9.494, 22.481], [3.718, 7.735, 24.437], [7.998, 5.212, 13.297], [5.27, 5.11, 14.428], [0.321, 2.33, 16.202], [6.524, 4.227, 24.501], [3.681, 9.496, 22.482], [0.951, 0.664, 19.305], [2.053, 9.515, 19.074], [3.716, 4.233, 24.448], [5.094, 7.73, 22.972], [7.676, 5.978, 24.07], [4.858, 4.201, 20.798], [1.279, 7.734, 24.49], [8.932, 2.482, 22.489], [5.088, 0.732, 22.971], [8.729, 2.502, 20.366], [1.875, 6.268, 19.263], [7.289, 0.24, 17.477], [10.338, 0.734, 22.973], [4.892, 0.718, 20.812], [8.645, 6.589, 16.965], [3.636, 9.58, 20.275], [6.529, 7.729, 24.497], [1.967, 6.67, 17.234], [6.106, 4.184, 19.035], [7.676, 9.483, 24.067], [3.519, 2.44, 20.37], [10.035, 7.849, 20.809], [5.173, 9.481, 18.845], [2.426, 5.982, 24.067], [6.203, 9.481, 22.682], [2.425, 2.483, 24.076], [8.964, 4.233, 24.445], [2.305, 4.093, 20.524], [1.272, 0.731, 24.5], [7.67, 0.491, 20.409], [10.239, 2.525, 19.075], [2.355, 0.836, 20.746], [7.548, 4.355, 20.54], [8.963, 0.731, 24.446], [8.246, 8.402, 17.61], [4.692, 5.735, 18.749], [3.507, 5.851, 20.369], [6.521, 0.732, 24.496], [10.15, 0.641, 20.891], [3.714, 0.734, 24.444], [1.276, 4.235, 24.502], [10.341, 7.734, 22.969], [0.782, 4.315, 19.216], [5.46, 7.544, 17.961], [10.34, 4.231, 22.976], [4.313, 7.703, 20.745], [8.931, 5.984, 22.485], [8.968, 7.735, 24.438], [3.684, 5.979, 22.485], [2.425, 9.486, 24.066], [3.681, 2.486, 22.49], [5.088, 4.228, 22.976], [2.992, 3.452, 15.188], [6.205, 5.977, 22.685], [6.198, 0.819, 19.024], [7.571, 8.015, 20.354], [3.606, 7.707, 17.389], [7.758, 5.109, 15.834], [8.843, 9.325, 20.412], [2.723, 0.901, 16.184], [6.206, 7.266, 16.195], [0.164, 7.249, 16.54], [9.737, 5.677, 18.605], [1.866, 8.911, 14.92], [1.644, 4.564, 17.331], [9.669, 10.103, 18.635], [2.02, 2.733, 16.597], [2.361, 0.132, 14.528], [9.509, 1.682, 14.652], [5.764, 3.684, 16.942], [3.308, 6.602, 12.837], [3.316, 5.092, 14.059], [5.602, 2.499, 14.083], [6.557, 3.628, 15.36], [6.852, 6.59, 14.313], [7.219, 6.047, 18.56], [4.871, 2.406, 18.898], [4.417, 2.618, 11.67], [9.424, 10.374, 15.881], [7.934, 2.305, 15.514], [10.492, 7.945, 14.464], [7.386, 2.549, 18.891], [8.559, 7.576, 14.973], [9.814, 3.425, 14.003]]}, "structure_after_r2SCAN": {"cell_angstrom": [10.5, 10.5, 30.0], "elements": "O O O O Si O Si O O O O O Si O O Si Si Si O Si Si O O O Si O Si O O Si O O O Si O O O O O Si Si O O Si O O O O O Si Si O O O O O O Si Si O Si O O O Si Si O O Si O O Si O Hf Hf O O O O O O O O O O O O Hf O O Hf Hf O O O Hf Hf O O Hf O Hf Hf O Hf Hf Hf Hf O O Hf O Hf O O O O O O O O O O Hf O O O O Hf Hf Hf Hf O O O O Hf O Hf O O Hf O O O Nb O O O O O O O Nb Nb Nb O O Nb O Nb Zr O O O O O Zr O O O", "tags": "010011110010000101000110111100010010000011101100100010111111000110101101212112222211122112221222111211121121112222121111211121222112122222212111111111111111111111111111111", "positions_angstrom": [[7.958, 3.794, 7.858], [6.327, 8.691, 10.175], [5.118, 6.359, 5.558], [9.864, 5.05, 6.307], [3.143, 9.122, 9.826], [1.008, 3.328, 10.23], [4.521, 3.697, 10.461], [7.988, 9.286, 12.057], [9.252, 0.925, 8.009], [0.346, 1.408, 5.876], [6.038, 0.648, 12.19], [6.62, 9.999, 7.872], [1.799, 3.466, 8.82], [5.679, 4.941, 7.647], [5.818, 0.955, 5.699], [8.174, 10.311, 16.994], [1.825, 1.175, 6.554], [7.218, 8.034, 11.313], [1.164, 7.209, 6.765], [4.845, 2.131, 6.25], [5.746, 4.946, 6.014], [6.058, 3.601, 9.904], [0.663, 1.104, 13.947], [1.703, 10.051, 6.559], [1.076, 4.537, 11.33], [6.208, 7.419, 12.38], [9.378, 5.039, 13.127], [-0.296, 6.333, 13.71], [5.318, 7.782, 7.888], [0.31, 5.913, 7.339], [3.46, 8.271, 6.213], [3.639, 0.613, 13.361], [8.858, 8.914, 9.038], [5.643, 9.071, 8.821], [3.732, 7.697, 10.342], [2.117, 8.838, 8.638], [7.311, 4.863, 5.549], [4.976, 3.59, 5.498], [1.847, 2.175, 7.842], [2.095, 8.552, 7.04], [9.47, 7.539, 9.627], [0.394, 9.276, 12.767], [7.914, 0.693, 10.294], [9.296, 1.217, 6.38], [2.451, 6.222, 15.249], [3.377, 3.6, 9.31], [4.357, 10.012, 9.139], [9.771, 6.56, 8.364], [10.026, 4.847, 11.643], [6.4, 3.652, 8.331], [5.002, 7.804, 6.288], [8.697, 2.614, 5.804], [0.257, 7.961, 10.519], [8.28, 0.032, 5.83], [10.39, 10.556, 10.333], [8.505, 1.193, 12.939], [4.422, 5.2, 11.071], [9.077, 0.024, 9.352], [7.597, 0.371, 11.861], [1.881, 5.787, 10.64], [6.719, 10.214, 6.235], [3.318, 1.574, 5.976], [5.481, 2.404, 7.76], [1.951, 4.262, 12.689], [0.66, 9.403, 11.181], [8.514, 4.124, 6.361], [2.256, 9.75, 11.014], [6.064, 8.851, 5.61], [4.854, 1.58, 12.813], [8.304, 7.014, 10.653], [1.253, 4.799, 8.071], [3.31, 6.376, 11.159], [5.682, 2.968, 22.391], [8.084, 6.549, 20.056], [7.147, 2.966, 23.784], [1.995, 2.38, 18.264], [9.57, 4.844, 20.577], [0.429, 6.469, 22.394], [0.43, 9.973, 22.391], [0.432, 2.972, 22.4], [8.405, 9.982, 22.193], [3.193, 8.222, 24.15], [7.78, 5.222, 13.198], [5.075, 5.119, 14.216], [0.04, 2.314, 16.157], [5.999, 4.714, 24.213], [3.156, 9.983, 22.194], [0.51, 1.072, 19.019], [1.599, 9.916, 18.802], [3.192, 4.72, 24.16], [4.569, 8.217, 22.684], [7.152, 6.465, 23.782], [4.376, 4.693, 20.528], [0.754, 8.221, 24.203], [8.408, 2.969, 22.201], [4.563, 1.219, 22.683], [8.428, 3.022, 20.08], [1.529, 6.761, 18.765], [6.862, 0.713, 17.193], [9.813, 1.222, 22.686], [4.39, 1.204, 20.53], [8.19, 6.953, 16.732], [3.191, 10.038, 19.973], [6.005, 8.216, 24.209], [1.721, 7.327, 16.749], [5.703, 4.62, 18.8], [7.152, 9.97, 23.78], [3.045, 2.887, 20.093], [9.515, 8.312, 20.549], [4.773, 9.968, 18.606], [1.902, 6.469, 23.78], [5.679, 9.968, 22.394], [1.9, 2.97, 23.788], [8.439, 4.72, 24.157], [1.862, 4.58, 20.107], [0.748, 1.218, 24.212], [7.137, 0.853, 20.163], [9.999, 3.055, 18.812], [1.836, 1.284, 20.501], [7.08, 4.822, 20.311], [8.439, 1.218, 24.158], [7.625, 8.804, 17.334], [4.316, 6.2, 18.453], [3.086, 6.322, 20.017], [5.996, 1.219, 24.209], [9.626, 1.154, 20.575], [3.19, 1.222, 24.156], [0.751, 4.722, 24.215], [9.817, 8.221, 22.681], [0.311, 4.984, 18.883], [5.209, 8.002, 17.7], [9.816, 4.718, 22.689], [3.847, 8.172, 20.472], [8.406, 6.471, 22.197], [8.444, 8.222, 24.15], [3.159, 6.466, 22.197], [1.901, 9.973, 23.778], [3.157, 2.974, 22.202], [4.564, 4.715, 22.688], [2.816, 3.576, 15.113], [5.68, 6.464, 22.398], [5.766, 1.286, 18.751], [7.038, 8.46, 20.066], [3.379, 8.258, 17.092], [7.473, 5.353, 15.71], [8.302, 9.795, 20.138], [2.436, 1.026, 15.942], [5.84, 7.465, 15.935], [-0.315, 7.502, 16.327], [9.246, 6.228, 18.422], [1.489, 8.897, 15.174], [1.177, 4.792, 17.03], [9.174, 10.483, 18.367], [1.684, 3.018, 16.472], [2.111, 0.106, 14.454], [9.383, 1.864, 14.492], [5.542, 3.913, 16.734], [3.187, 6.679, 12.751], [3.139, 5.162, 13.963], [5.447, 2.46, 14.044], [6.384, 3.734, 15.189], [6.54, 6.661, 14.144], [6.774, 6.483, 18.331], [4.485, 2.903, 18.69], [4.327, 2.592, 11.643], [9.012, 10.557, 15.626], [7.851, 2.572, 15.401], [10.086, 8.19, 14.332], [7.048, 2.979, 18.691], [8.156, 7.798, 14.735], [9.759, 3.615, 13.886]]}, "run_times": ["melt and quench of 2 cells with the learned potential PET-MAD, 64 runs (171 atoms): 4,089 to 6,558 s each on 4 vCPUs (AMD EPYC).", "r²SCAN relaxation, 128 runs (171 atoms): 105 to 1,025 s each on 16 vCPUs (AMD EPYC, Intel Xeon).", "HSE06 single point, 4 runs (171 atoms): 503 to 756 s each on 16 vCPUs (AMD EPYC)."]}